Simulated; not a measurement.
{"formula": "TaNiRh", "space_group": "P6_3/mmc", "property": "relaxed structure and formation energy", "method": {"name": "r²SCAN", "program": "dft", "known_error": "On alloys and other crystals with few anions or none in our tests, it missed measured formation enthalpies by 0.05 eV per atom and volumes by 1.5% on average. Its competing phases and elements may have used any of our builds. Put on one zero, their energies agreed within 0.13 meV per atom in nine of ten, but about one magnetic run in fifty ended in another state."}, "notes": ["A learned potential took the relaxation's first steps, and DFT finished it. No distortion of lower symmetry was looked for, except any that an order of spins or orbitals brings, so the crystal may be unstable against one.", "The values with spin–orbit coupling rest on a further run, with no atom moved. All the others leave it out.", "The hull is built from a list of measured and predicted phases of these elements, in the same method. Most of those were relaxed by a learned potential and then loosely by DFT, which in a few left the potential's cell as it was.", "In our tests the cohesive energies of 22 transition metals missed by 0.4 eV per atom on average, and a compound carries its elements' errors in proportion.", "The states at the Fermi level are averaged over about 0.1 eV.", "The formation energy is relative to bcc Ta, ferromagnetic fcc Ni and fcc Rh.", "Our list of phases has no other structure of this formula, so none was compared."], "structure": {"cell": {"a": 4.248, "c": 5.303}, "sites": [["Ta", "2c", "1/3", "2/3", 0.25], ["Ni", "2d", "1/3", "2/3", 0.75], ["Rh", "2a", 0, 0, 0]], "relaxed_in": "r²SCAN", "before_relaxation": {"source": "a calculated one from the Alexandria database", "space_group": "P6_3/mmc", "cell": {"a": 4.29, "c": 5.356}, "sites": [["Ta", "2c", "1/3", "2/3", 0.25], ["Ni", "2d", "1/3", "2/3", 0.75], ["Rh", "2a", 0, 0, 0]]}}, "values": {"formation_energy_eV_per_atom": -0.438, "energy_above_hull_meV_per_atom": 41, "cohesive_energy_eV_per_atom": 6.45, "band_gap_eV": 0.0, "states_at_fermi_level_per_eV_per_atom": 0.3, "unenhanced_sommerfeld_coefficient_mJ_per_K2_per_mol_of_atoms": 0.72, "density_g_per_cm3": 13.73, "volume_Å3_per_atom": 13.81, "magnetic_order": "none", "formation_energy_with_spin_orbit_eV_per_atom": -0.445, "band_gap_with_spin_orbit_eV": 0.0, "states_at_fermi_level_with_spin_orbit_per_eV_per_atom": 0.33, "dimensions_of_bonding": 3, "is_polar": false, "nearest_neighbours_Å": {"Ta–Ni": 2.45, "Rh–Rh": 2.65}, "neighbours": {"Ta": "5 Ni (3 at 2.45 and 2 at 2.65 Å) and 6 Rh at 2.79 Å", "Ni": "5 Ta (3 at 2.45 and 2 at 2.65 Å) and 6 Rh at 2.79 Å", "Rh": "2 Rh at 2.65 Å, 6 Ta at 2.79 Å and 6 Ni at 2.79 Å"}, "shortest_distances_of_other_pairs_Å": {"Ta–Ta": 3.61, "Ni–Ni": 3.61}, "lowest_mixture_of_other_formulas": [{"formula": "TaRh2", "space_group": "I4_1/amd", "share_of_atoms": 0.467, "formation_energy_eV_per_atom": -0.633, "structure_is_from": "our own calculations"}, {"formula": "TaNi3", "space_group": "I4/mmm", "share_of_atoms": 0.444, "formation_energy_eV_per_atom": -0.341, "structure_is_from": "the Materials Project"}, {"formula": "Ta3Rh", "space_group": "Pm-3n", "share_of_atoms": 0.089, "formation_energy_eV_per_atom": -0.364, "structure_is_by_analogy": true}], "energy_above_that_mixture_meV_per_atom": 41}, "notes_on_the_results": {"notes": ["No lower state came from starting with parallel spins."]}, "run_times": {"relaxation_and_ground_state": ["The learned potential PET-OMat, first guess at the structure, which DFT may not use (6 atoms): 11 s on 4 vCPUs (Intel Xeon).", "r²SCAN single point, 5 runs (6 atoms): from 6 s (567 k-points, light settings) to 11 s (1,440 k-points) on 4 vCPUs, summing to 41 s.", "r²SCAN relaxation (6 atoms, 567 k-points, 5 steps): 16 s on 4 vCPUs (AMD EPYC).", "r²SCAN single point with band energies, 3 runs (6 atoms, 648 k-points): from 10 s (bands at 31 k-points) to 13 s (bands at 228 k-points) on 4 vCPUs (AMD EPYC), summing to 34 s.", "r²SCAN single point with band energies (6 atoms, 648 k-points, bands at 626 k-points): 10 s on 16 vCPUs (AMD EPYC).", "r²SCAN single point with density of states (6 atoms, 294 k-points, 2,352-point k-mesh for the density of states): 12 s on 4 vCPUs (AMD EPYC).", "r²SCAN+SOC single point with density of states (6 atoms, 294 k-points, 2,352-point k-mesh for the density of states): 13 s on 16 vCPUs (AMD EPYC).", "Together these used 14 vCPU-minutes."]}}